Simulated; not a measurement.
{"material": "amorphous SiO₂/largely crystalline HfO₂ with an oxide layer of 75% La and 25% Rb", "family": "dipole layers between amorphous silica and largely crystalline hafnia", "design": {"dopant": "Rb", "codopant": "La", "share": 75}, "added_cations_1e14_per_cm2": {"La": 5.44, "Rb": 1.81}, "method": "Learned potentials made this structure. NEP89 quenched the two films, and PET-MAD relaxed them, and then, with every mass set to 25 u, melted the middle of the stack at 5000 K, held it at 3200 K for 4.5 ps, cooled it to 1400 K in 9 ps and then to 100 K, and relaxed it. r²SCAN at 500 eV (PAW, Γ point, dipole correction) then relaxed it for up to 12 steps, towards 0.12 eV/Å. Atoms tagged 0 stayed where the potentials put them, and those tagged 2 moved as one body. The undoped stacks' and crystalline oxides' values were calculated beforehand in the DFT code, with the same PAW files. A threshold shift is the vacuum step of a blank, which is the same stack with a layer of HfO₂, less this stack's.", "check_against_measurements": "This method missed its check: for six elements, differences between mean shifts were 0.32 V off, where 0.25 was allowed and predicting no change gives 0.44. That supports a large change's direction, and not its size. The other quantities are unchecked. No measured shift was compared for Rb.", "limits": "There is no silicon channel, gate metal or fixed charge, and the layer was put at the interface by hand. The potentials have no explicit long-range electrostatics. PET-MAD's energies favour large dipoles more than r²SCAN's do, so it probably exaggerates differences between layers. The slab's free faces can set its gap. The melt's height is fixed by an assumed volume for each oxide, which the added thickness mostly repeats.", "note": "This is one small glass. Its step scatters from glass to glass by 0.6 to 1.2 V, depending on the layer, so only the mean of many is a prediction. A state's shares are as the DFT code divides it among the atoms, and another division would give other shares.", "zero_of_the_shifts": "The blank only adds HfO₂ to HfO₂, which should shift nothing, yet its vacuum step lies 0.26 ± 0.05 V from that of the stack with no layer, for an unknown cause. So the zero of these shifts is unsure by about that much, and those from the blank were mostly more negative than the measured ones.", "threshold_shift_of_all_cells_V": {"mean": -1.153, "standard_error": 0.085, "cells": 126, "mean_from_the_stack_with_no_layer": -0.885}, "r2SCAN": {"vacuum_step_hafnia_less_silica_eV": -1.981, "slab_gap_eV": 2.893, "highest_filled_state_shares": {"Si": 0.05, "O": 0.93, "Hf": 0.0, "Rb": 0.01, "La": 0.0}, "lowest_empty_state_shares": {"Si": 0.0, "O": 0.4, "Hf": 0.57, "Rb": 0.0, "La": 0.02}, "threshold_shift_V": 0.006, "largest_force_left_eV_per_angstrom": 0.042, "dopants": {"La": {"effective_coordination_number": 5.17, "oxygen_bond_angstrom": 2.414, "share_of_its_oxygens_on_Si": 0.52, "share_of_its_oxygens_on_Hf": 0.63}, "Rb": {"effective_coordination_number": 5.9, "oxygen_bond_angstrom": 2.842, "share_of_its_oxygens_on_Si": 0.67, "share_of_its_oxygens_on_Hf": 0.53}}, "Si_O_Si_bridges": 39, "oxygens_on_one_Si": 18, "O_O_bonds": 0}, "structure_from_the_learned_potentials": {"cell_angstrom": [10.5, 10.5, 30.0], "elements": "Si Si O O O Si O Si Si O O Si O O Si O O O O O O Si O O Si Si Si Si O O O Si O O O O Si O Si O O O O O Si O O O Si O O Si O Si O O Si O O O Si O Si O O O O O Si O Si O O O O Hf O Hf O Hf O O Hf O Hf Hf O O Hf O O O Hf O Hf O Hf O O O Hf O Hf O Hf Hf O Hf O O O O O O O O O O O O Hf O O O O Hf Hf O O Hf O O O Hf Hf Hf O Hf O O Hf O O O O O Rb O La La Rb La O O La La La O O O O O", "tags": "011011000100011110110110101111011001110111111100100100111010000011000100212111112222122221121212211111221112212111212121221212121222212221112211111111111111111111", "positions_angstrom": [[5.265, 9.789, 6.469], [7.392, 5.912, 9.515], [1.182, 8.907, 10.67], [4.364, 3.748, 6.874], [8.537, 5.318, 10.621], [0.894, 6.284, 12.567], [2.082, 4.79, 7.525], [4.171, 7.804, 8.483], [0.012, 1.104, 7.196], [3.295, 9.561, 12.122], [4.382, 6.175, 8.202], [0.307, 8.926, 6.205], [2.952, 1.602, 7.679], [8.115, 0.756, 12.21], [10.193, 8.629, 11.287], [6.929, 2.893, 12.826], [9.067, 0.702, 14.621], [5.263, 8.869, 7.847], [9.464, 3.039, 11.515], [9.931, 9.723, 12.474], [6.665, 4.502, 8.995], [2.634, 8.404, 11.136], [1.76, 2.917, 9.437], [0.81, 10.486, 6.308], [8.608, 10.221, 13.389], [8.231, 9.89, 6.442], [7.924, 4.237, 16.988], [4.077, 6.639, 16.36], [3.921, 1.569, 16.529], [8.658, 9.041, 16.9], [0.596, 0.721, 8.694], [7.988, 2.274, 11.731], [0.611, 4.968, 11.624], [3.448, 6.298, 5.833], [4.139, 8.991, 5.543], [4.387, 7.445, 14.975], [3.396, 0.67, 11.606], [7.337, 2.342, 10.282], [2.056, 1.378, 9.012], [2.324, 7.115, 12.145], [9.242, 8.448, 10.021], [7.675, 9.046, 13.932], [6.384, 6.918, 10.139], [4.466, 3.239, 13.779], [9.888, 4.451, 10.616], [4.871, 1.232, 12.023], [1.498, 8.148, 5.414], [10.365, 4.466, 9.001], [4.226, 0.028, 16.998], [6.758, 9.815, 5.783], [2.825, 8.132, 7.624], [6.103, 3.285, 9.828], [8.307, 6.558, 8.294], [2.994, 7.885, 6.016], [3.72, 8.024, 10.034], [3.021, 0.534, 10.014], [5.303, 2.75, 12.514], [8.932, 0.849, 6.833], [2.482, 6.957, 16.839], [9.318, 9.075, 5.515], [3.603, 5.219, 7.094], [0.397, 2.699, 7.086], [4.455, 2.186, 7.481], [5.073, 0.924, 6.644], [5.193, 3.68, 11.149], [10.19, 7.262, 12.141], [5.297, 2.321, 8.88], [10.45, 8.149, 7.623], [1.056, 3.74, 8.194], [4.2, 5.046, 16.077], [9.045, 8.014, 8.452], [8.076, 9.159, 7.874], [2.136, 5.671, 24.527], [3.727, 8.025, 19.322], [9.132, 5.671, 24.523], [9.062, 8.516, 18.887], [5.653, 7.044, 20.569], [3.717, 6.262, 20.51], [7.332, 9.843, 18.907], [7.407, 0.656, 20.46], [9.125, 2.862, 24.583], [2.131, 0.42, 24.533], [0.383, 1.712, 24.161], [0.387, 0.459, 22.577], [9.266, 3.152, 19.356], [9.138, 9.55, 23.063], [9.137, 0.422, 24.534], [0.382, 3.185, 22.774], [3.884, 6.961, 24.159], [0.606, 2.098, 19.313], [5.832, 4.535, 20.857], [5.633, 8.111, 24.586], [7.356, 5.89, 20.379], [5.629, 0.42, 24.519], [1.905, 8.252, 18.451], [7.392, 0.454, 22.577], [2.135, 4.298, 23.056], [9.059, 4.512, 20.907], [2.041, 4.66, 20.965], [3.365, 2.155, 19.569], [5.714, 8.453, 19.09], [0.135, 7.191, 18.285], [9.129, 4.296, 23.057], [7.37, 5.707, 22.577], [0.236, 5.984, 20.452], [4.06, 0.531, 20.488], [0.268, 4.652, 18.936], [5.627, 4.3, 23.06], [2.136, 2.863, 24.584], [9.097, 7.093, 20.537], [2.134, 8.113, 24.585], [5.229, 7.228, 17.363], [2.178, 10.174, 20.872], [5.617, 10.026, 16.289], [7.388, 8.431, 22.774], [7.685, 1.91, 18.794], [5.629, 5.669, 24.538], [9.154, 9.716, 20.788], [3.872, 0.452, 22.572], [0.431, 9.698, 18.831], [5.634, 9.542, 23.056], [5.626, 2.861, 24.584], [1.815, 7.186, 20.326], [3.885, 8.427, 22.766], [5.715, 1.732, 20.628], [3.879, 1.711, 24.153], [2.104, 3.615, 19.173], [3.881, 3.175, 22.758], [5.644, 9.686, 20.909], [7.383, 6.96, 24.161], [0.387, 8.431, 22.764], [0.388, 5.708, 22.572], [7.376, 3.181, 22.764], [0.308, 0.445, 20.476], [0.387, 6.964, 24.155], [2.135, 9.549, 23.058], [3.888, 5.704, 22.575], [3.41, 3.298, 15.526], [0.995, 6.228, 14.171], [2.127, 3.71, 17.206], [7.379, 1.714, 24.155], [9.139, 8.111, 24.586], [3.727, 4.97, 19.045], [9.308, 3.318, 17.114], [4.634, 10.414, 18.595], [8.314, 5.561, 16.147], [5.263, 6.349, 12.39], [6.7, 3.258, 16.62], [2.355, 8.61, 14.557], [0.571, 1.796, 13.428], [0.776, 1.047, 16.78], [7.144, 7.745, 15.823], [2.306, 1.654, 12.171], [7.685, 4.606, 18.655], [5.492, 3.29, 18.898], [0.502, 5.213, 16.379], [7.61, 0.787, 16.618], [2.873, 9.581, 16.934], [9.144, 1.744, 20.822], [7.399, 7.288, 18.724], [1.573, 0.042, 14.446], [1.593, 3.377, 14.78]]}, "structure_after_r2SCAN": {"cell_angstrom": [10.5, 10.5, 30.0], "elements": "Si Si O O O Si O Si Si O O Si O O Si O O O O O O Si O O Si Si Si Si O O O Si O O O O Si O Si O O O O O Si O O O Si O O Si O Si O O Si O O O Si O Si O O O O O Si O Si O O O O Hf O Hf O Hf O O Hf O Hf Hf O O Hf O O O Hf O Hf O Hf O O O Hf O Hf O Hf Hf O Hf O O O O O O O O O O O O Hf O O O O Hf Hf O O Hf O O O Hf Hf Hf O Hf O O Hf O O O O O Rb O La La Rb La O O La La La O O O O O", "tags": "011011000100011110110110101111011001110111111100100100111010000011000100212111112222122221121212211111221112212111212121221212121222212221112211111111111111111111", "positions_angstrom": [[5.265, 9.789, 6.469], [7.422, 5.89, 9.535], [1.277, 8.806, 10.48], [4.364, 3.748, 6.874], [8.562, 5.262, 10.634], [0.959, 6.313, 12.513], [2.082, 4.79, 7.525], [4.171, 7.804, 8.483], [0.012, 1.104, 7.196], [3.283, 9.581, 12.066], [4.382, 6.175, 8.202], [0.307, 8.926, 6.205], [2.952, 1.602, 7.679], [8.358, 0.586, 11.918], [10.319, 8.623, 11.182], [7.143, 2.651, 12.721], [9.339, 0.88, 14.354], [5.263, 8.869, 7.847], [9.595, 2.965, 11.405], [10.277, 9.718, 12.405], [6.665, 4.502, 8.995], [2.699, 8.388, 11.077], [1.764, 2.917, 9.439], [0.81, 10.486, 6.308], [8.929, 10.272, 13.221], [8.231, 9.89, 6.442], [8.355, 4.322, 16.83], [4.398, 6.826, 16.139], [4.325, 1.729, 16.45], [9.141, 9.139, 16.708], [0.596, 0.721, 8.694], [8.164, 2.124, 11.552], [0.646, 4.935, 11.656], [3.448, 6.298, 5.833], [4.139, 8.991, 5.543], [4.523, 7.657, 14.756], [3.503, 0.664, 11.521], [7.469, 2.285, 10.131], [2.056, 1.378, 9.012], [2.389, 7.103, 12.073], [9.265, 8.493, 10.002], [8.035, 9.123, 13.858], [6.448, 6.888, 10.209], [4.758, 3.127, 13.721], [9.931, 4.435, 10.607], [5.026, 1.093, 11.934], [1.498, 8.148, 5.414], [10.365, 4.466, 9.001], [4.62, 0.17, 16.841], [6.758, 9.815, 5.783], [2.825, 8.132, 7.624], [6.202, 3.231, 9.783], [8.307, 6.558, 8.294], [2.994, 7.885, 6.016], [3.838, 8.025, 10.042], [3.048, 0.498, 9.957], [5.518, 2.586, 12.441], [8.932, 0.849, 6.833], [2.844, 7.087, 16.743], [9.318, 9.075, 5.515], [3.603, 5.219, 7.094], [0.397, 2.699, 7.086], [4.455, 2.186, 7.481], [5.073, 0.924, 6.644], [5.369, 3.586, 11.15], [10.251, 7.246, 12.019], [5.297, 2.321, 8.88], [10.45, 8.149, 7.623], [1.056, 3.74, 8.194], [4.545, 5.233, 15.82], [9.045, 8.014, 8.452], [8.076, 9.159, 7.874], [2.586, 5.822, 24.341], [4.167, 8.144, 19.145], [9.582, 5.822, 24.337], [9.484, 8.643, 18.699], [6.102, 7.179, 20.364], [4.166, 6.382, 20.324], [7.758, 9.945, 18.704], [7.843, 0.766, 20.264], [9.575, 3.013, 24.397], [2.58, 0.572, 24.347], [0.833, 1.864, 23.975], [0.837, 0.61, 22.391], [9.709, 3.268, 19.209], [9.588, 9.701, 22.877], [9.586, 0.574, 24.348], [0.832, 3.337, 22.588], [4.334, 7.112, 23.973], [1.055, 2.233, 19.196], [6.271, 4.675, 20.679], [6.083, 8.262, 24.4], [7.788, 6.019, 20.182], [6.079, 0.572, 24.333], [2.336, 8.395, 18.32], [7.841, 0.605, 22.39], [2.584, 4.45, 22.869], [9.503, 4.651, 20.733], [2.501, 4.817, 20.796], [3.803, 2.272, 19.413], [6.139, 8.566, 18.872], [0.558, 7.306, 18.186], [9.579, 4.448, 22.871], [7.82, 5.858, 22.391], [0.66, 6.142, 20.261], [4.503, 0.646, 20.305], [0.709, 4.763, 18.792], [6.077, 4.452, 22.873], [2.586, 3.014, 24.398], [9.502, 7.228, 20.36], [2.584, 8.264, 24.399], [5.608, 7.393, 17.096], [2.616, 10.286, 20.681], [5.996, 10.189, 16.098], [7.838, 8.583, 22.588], [8.145, 2.005, 18.612], [6.079, 5.82, 24.351], [9.58, 9.85, 20.615], [4.322, 0.603, 22.386], [0.835, 9.836, 18.658], [6.084, 9.694, 22.87], [6.076, 3.012, 24.398], [2.259, 7.322, 20.18], [4.335, 8.579, 22.58], [6.16, 1.851, 20.443], [4.329, 1.863, 23.967], [2.551, 3.74, 19.041], [4.331, 3.326, 22.572], [6.096, 9.813, 20.722], [7.833, 7.112, 23.975], [0.837, 8.583, 22.578], [0.838, 5.86, 22.386], [7.826, 3.332, 22.578], [0.739, 0.567, 20.302], [0.836, 7.116, 23.969], [2.585, 9.7, 22.871], [4.338, 5.856, 22.389], [3.761, 3.438, 15.429], [1.055, 6.336, 14.112], [2.549, 3.825, 17.093], [7.829, 1.866, 23.969], [9.589, 8.262, 24.4], [4.179, 5.093, 18.861], [9.744, 3.422, 16.959], [5.077, 10.527, 18.423], [8.748, 5.64, 15.988], [5.258, 6.187, 12.38], [7.119, 3.366, 16.453], [2.488, 8.796, 14.437], [0.85, 2.072, 13.336], [1.162, 1.223, 16.672], [7.61, 7.783, 15.67], [2.537, 1.795, 12.039], [8.121, 4.712, 18.482], [5.928, 3.387, 18.722], [0.888, 5.337, 16.282], [7.966, 0.883, 16.4], [3.254, 9.742, 16.804], [9.573, 1.872, 20.667], [7.824, 7.391, 18.489], [1.87, 0.296, 14.349], [1.949, 3.597, 14.67]]}, "run_times": ["melt and quench of 2 cells with the learned potential PET-MAD, 64 runs (162 atoms): 1,971 to 5,144 s each on 4 vCPUs (AMD EPYC, Intel Xeon).", "r²SCAN relaxation, 126 runs (162 atoms): 99 to 1,410 s each on 16 vCPUs (AMD EPYC, Intel Xeon).", "HSE06 single point, 4 runs (162 atoms): 381 to 1,614 s each on 16 vCPUs (AMD EPYC, Intel Xeon)."]}